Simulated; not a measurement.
{"formula": "C12H44N4O16P4", "space_group": "P-1", "property": "band gap", "method": {"name": "HSE06, without phonons or spin–orbit coupling, but for the values that name the coupling", "program": "dft", "known_error": "In our tests on crystals of molecules or rare-gas atoms, HSE06's gap was 2 to 4.6 eV narrower than our G₀W₀'s and 3.8 narrower than one measured band gap, though 0.3 above one edge of absorption."}, "values": {"band_gap_eV": 7.75, "gap_type": "direct", "valence_top_at": "Γ", "conduction_bottom_at": "Γ", "least_direct_gap_eV": 7.75, "band_gap_with_spin_orbit_eV": 7.75}, "structure": {"cell": {"a": 8.272, "b": 8.843, "c": 10.842, "alpha": 66.09, "beta": 75.1, "gamma": 62.8}, "sites": [["C", "2i", 0.0256, 0.4475, 0.4525], ["C", "2i", 0.0865, 0.1581, 0.6455], ["C", "2i", 0.209, 0.1593, 0.4157], ["C", "2i", 0.2976, 0.9125, 0.944], ["C", "2i", 0.3729, 0.2554, 0.0528], ["C", "2i", 0.4208, 0.5843, 0.0097], ["H", "2i", 0.0704, 0.2185, 0.7201], ["H", "2i", 0.0431, 0.837, 0.3652], ["H", "2i", 0.0607, 0.7529, 0.8239], ["H", "2i", 0.0279, 0.3141, 0.9516], ["H", "2i", 0.0939, 0.5569, 0.569], ["H", "2i", 0.0894, 0.4504, 0.8254], ["H", "2i", 0.0932, 0.505, 0.3565], ["H", "2i", 0.0929, 0.1345, 0.4125], ["H", "2i", 0.1163, 0.0708, 0.1793], ["H", "2i", 0.1867, 0.0194, 0.6745], ["H", "2i", 0.1731, 0.9128, 0.9273], ["H", "2i", 0.2718, 0.2629, 0.5308], ["H", "2i", 0.293, 0.9052, 0.0474], ["H", "2i", 0.2547, 0.363, 0.0813], ["H", "2i", 0.32, 0.0312, 0.8717], ["H", "2i", 0.2452, 0.2413, 0.3163], ["H", "2i", 0.2951, 0.6032, 0.9797], ["H", "2i", 0.3249, 0.033, 0.4518], ["H", "2i", 0.3669, 0.1254, 0.1144], ["H", "2i", 0.3775, 0.2784, 0.9455], ["H", "2i", 0.3974, 0.58, 0.1147], ["H", "2i", 0.4619, 0.7571, 0.8225], ["P", "2i", 0.3781, 0.632, 0.6568], ["P", "2i", 0.4308, 0.7345, 0.3609], ["O", "2i", -0.0011, 0.3981, 0.8601], ["O", "2i", 0.0189, 0.1677, 0.1234], ["O", "2i", 0.2247, 0.5963, 0.7531], ["O", "2i", 0.3121, 0.7157, 0.5071], ["O", "2i", 0.3093, 0.8907, 0.2597], ["O", "2i", 0.3876, 0.2784, 0.629], ["O", "2i", 0.4529, 0.7471, 0.6732], ["O", "2i", 0.4499, 0.5548, 0.3412], ["N", "2i", 0.1567, 0.2582, 0.512], ["N", "2i", 0.4553, 0.7493, 0.9231]], "relaxed_in": "r²SCAN+rVV10", "starting_structure": "a measured one from the Crystallography Open Database"}, "ground_state": {"method": "r²SCAN+rVV10", "program": "dft", "energy_above_hull_meV_per_atom": 100, "band_gap_eV": 6.45, "magnetic_order": "none"}, "notes_on_the_results": {"notes": ["Spin–orbit coupling doesn't change the gap in r²SCAN on this structure, and so is taken not to change HSE06's.", "The remaining notes are on the crystal's structure and ground state.", "Its volume ends 7% smaller than in the measured structure from which it began. The calculation leaves out thermal and zero-point expansion."]}, "run_times": {"this_property": ["HSE06 single point with band energies (80 atoms, 12 k-points, bands at 6 k-points): 35 s on 32 vCPUs (Intel Xeon).", "r²SCAN single point, 2 runs (80 atoms): 15 s (18 k-points) and 47 s (80 k-points) on 16 vCPUs (Intel Xeon).", "r²SCAN single point with band energies, 2 runs (80 atoms, 18 k-points): 37 s (bands at 29 k-points) and 78 s (bands at 96 k-points) on 16 vCPUs (Intel Xeon).", "r²SCAN+SOC single point with band energies (80 atoms, 18 k-points, with a search for the band edges over many further k-points): 48 s on 16 vCPUs (Intel Xeon).", "Together these used 79 vCPU-minutes.", "Of these, the runs added for a study of the band edges with spin–orbit coupling (methods run: r²SCAN, r²SCAN+SOC) used 60 vCPU-minutes.", "A calculation may also rest on runs that weren't added for it."]}}